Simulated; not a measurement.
{"formula": "Na5ErMo4O16", "space_group": "I4_1/a", "property": "lattice thermal conductivity", "of": {"temperature_K": 300}, "method": {"name": "the phonons' Boltzmann equation with three-phonon, four-phonon and isotope scattering, and wave-like tunnelling between branches, on forces from r²SCAN", "program": "Our DFT code, phono3py 4.13 and FourPhonon 1.3, with our own scripts for the force constants", "known_error": "In our test of r²SCAN near 300 K on 44 crystals that are bonded in three dimensions, it lay typically 13% above single crystals' measured values and 50% above polycrystals', and one in ten was off by a factor of 2."}, "notes": ["The crystal is taken as perfectly ordered, and any mixing of its elements on one kind of site, as in a solid solution, would usually lower the conductivity, and greatly if their masses differ widely.", "The conductivity is a mean over directions, for the perfect lattice as it is at 0 K, whether or not that survives to this temperature.", "The force constants were fitted to the forces in 36 randomly displaced supercells, with Born charges found by perturbation theory in our DFT code with r²SCAN.", "The strongest bonds set the cubic forces' share, which says little of a loosely held atom.", "The carriers' medians are weighted by the heat that each mode carries, and that of the free path needn't be the product of the other two. These medians follow whichever modes still carry the heat, so more scattering can raise them.", "Branches are counted from the lowest at each wavevector.", "The phonons' mesh has 250 wavevectors, and a listed mode's share of the heat is that of all its equivalent wavevectors together. The modes nearest Γ also stand for the longer waves that the mesh misses, so their shares, and those of the lowest frequencies, depend on the mesh.", "Tunnelling between branches is in the conductivity, and is left out of the shares of the heat and of the medians.", "The 4f levels of Er, which scatter phonons and hold heat in a real crystal, are left out.", "An element's sites are numbered in the order in which the structure lists them.", "Wavevectors q are in the reciprocal axes of the conventional cell.", "Our tests of these vibrations against measurement had no crystal with a partly filled 4f shell in the core.", "The remaining notes are on the crystal's structure and ground state.", "Er is calculated as trivalent, with its 4f electrons held in the core, so their moment and levels are left out. Its PAW file is pslibrary's, regenerated with an added f projector that was set by agreement with VASP.", "The gap in r²SCAN is usually too narrow, but the 4f levels that are left out, above all Pr's and Tb's, can really lie inside a wide gap, and make the real one narrower still."], "values": {"conductivity_W_per_m_K": 1.5, "conductivity_by_axis_W_per_m_K": {"a": 1.5, "b": 1.5, "c": 1.4}, "isotopically_pure_conductivity_W_per_m_K": 1.5, "conductivity_in_100_nm_grains_W_per_m_K": 1.2, "conductivity_by_axis_within_one_100_nm_grain_W_per_m_K": {"a": 1.2, "b": 1.2, "c": 1.2}, "frequency_below_which_heat_is_carried_in_100_nm_grains_cm-1": {"50%": 41, "90%": 173}, "percent_of_heat_by_the_lowest_three_branches_in_100_nm_grains": 68, "lattice_thermal_diffusivity_mm2_per_s": 0.65, "isochoric_heat_capacity_MJ_per_m3_K": 2.28, "heat_carriers": {"median_free_path_nm": 19, "median_speed_km_per_s": 2.3, "median_lifetime_ps": 8.0, "percent_of_heat_capacity_that_carries_half_the_heat": 0.37}, "frequency_below_which_heat_is_carried_cm-1": {"50%": 38, "90%": 127}, "percent_of_heat_by_frequency_cm-1": {"0 to 50": 68, "50 to 100": 19, "100 to 150": 5, "150 to 200": 2, "200 to 250": 2, "250 to 300": 0, "over 300": 5}, "percent_of_heat_by_branch": {"1": 25, "2": 24, "3": 27, "4": 2, "5": 2, "6": 1, "7 to 156": 19}, "modes_that_carry_the_most_heat": [{"branch": 3, "at": "q = (1/5, 0, 0)", "equivalent_wavevectors": 4, "frequency_cm-1": 28, "speed_km_per_s": 4.6, "lifetime_ps": 19, "percent_of_heat": 6.7}, {"branch": 3, "at": "q = (1/5, 0, 1/5)", "equivalent_wavevectors": 8, "frequency_cm-1": 38, "speed_km_per_s": 4.3, "lifetime_ps": 9.0, "percent_of_heat": 4.7}, {"branch": 2, "at": "q = (1/5, 1/5, 0)", "equivalent_wavevectors": 4, "frequency_cm-1": 21, "speed_km_per_s": 3.0, "lifetime_ps": 30, "percent_of_heat": 3.7}, {"branch": 1, "at": "q = (1/5, 0, 0)", "equivalent_wavevectors": 4, "frequency_cm-1": 14, "speed_km_per_s": 2.9, "lifetime_ps": 26, "percent_of_heat": 3.5}, {"branch": 1, "at": "q = (1/5, 0, 1/5)", "equivalent_wavevectors": 8, "frequency_cm-1": 19, "speed_km_per_s": 2.2, "lifetime_ps": 25, "percent_of_heat": 3.5}, {"branch": 3, "at": "q = (0, 0, 1/5)", "equivalent_wavevectors": 2, "frequency_cm-1": 27, "speed_km_per_s": 4.3, "lifetime_ps": 21, "percent_of_heat": 3.3}, {"branch": 2, "at": "q = (1/5, 0, 0)", "equivalent_wavevectors": 4, "frequency_cm-1": 14, "speed_km_per_s": 2.3, "lifetime_ps": 33, "percent_of_heat": 3.0}, {"branch": 2, "at": "q = (1/5, 0, 1/5)", "equivalent_wavevectors": 8, "frequency_cm-1": 21, "speed_km_per_s": 2.5, "lifetime_ps": 14, "percent_of_heat": 2.5}], "heat_capacity_weighted_anharmonic_linewidth_percent_of_frequency": 3.8, "cubic_forces_at_classical_thermal_displacements_percent_of_harmonic": 15, "four_phonon_percent_of_heat_carrying_phonons_scattering": 9, "tunnelling_percent_of_conductivity": 31}, "structure": {"origin_choice": 2, "cell": {"a": 11.342, "c": 11.294}, "sites": [["Na", "4a", 0, 0.25, 0.125], ["Na", "16f", 0.12, 0.0455, 0.8444], ["Er", "4b", 0, 0.25, 0.625], ["Mo", "16f", 0.0927, 0.0678, 0.364], ["O", "16f", 0.0309, 0.3977, 0.2755], ["O", "16f", 0.061, 0.3621, 0.7875], ["O", "16f", 0.0817, 0.428, 0.5607], ["O", "16f", 0.1802, 0.4654, 0.9791]], "relaxed_in": "r²SCAN", "starting_structure": "a calculated one from the Materials Project"}, "ground_state": {"method": "r²SCAN", "program": "our DFT code", "energy_above_hull_meV_per_atom": 0, "magnetic_order_without_4f_moments": "none"}, "notes_on_the_results": {"notes": ["The conductivity would be 7% higher without four-phonon scattering, and unchanged in the relaxation-time approximation.", "Our own correction for the longest sound waves, which phono3py's mesh samples poorly, gives 11% of the conductivity.", "The grains' walls are taken to scatter every phonon. The conductivity in grains includes 0.46 W/(m K) of tunnelling, which was calculated again with the walls' scattering added to the modes' widths. The values by axis within one grain include tunnelling.", "Tunnelling isn't calculated again for the mean values without four-phonon scattering and with one isotope of each element, but is held at 0.46 W/(m K).", "By the fitted force constants, the lowest optical mode at Γ is 67 cm⁻¹, with 35% of its kinetic energy on Mo, 32% on O (13% on O4) and 27% on Er; and the lowest mode of the waves that double the cell, at q = (1/2, 0, 1/2), is 39 cm⁻¹, with 41% of its kinetic energy on Mo, 28% on O, 21% on Er and 11% on Na. Under 40 cm⁻¹ the fit can be off by tens of cm⁻¹, and can hide a weak instability. A mode can be low because its atoms are heavy, so these shares needn't show which atom is held most loosely.", "A separate calculation of its harmonic spectrum, by frozen waves, found no imaginary mode at its own wavevectors."]}, "run_times": {"this_property": ["Drawing of randomly displaced supercells: 4 s on 4 vCPUs (AMD EPYC).", "Our DFT code, r²SCAN single point, 40 runs: from 25 s (156 atoms, 4 k-points) to 3.0 min (260 atoms, 4 k-points) on 16 vCPUs, summing to 53 min.", "Our DFT code, r²SCAN DFPT permittivity and Born charges with their ground state (52 atoms, 16 k-points): 5.8 min on 16 vCPUs (AMD EPYC).", "phono3py and FourPhonon, phonon Boltzmann transport with three-phonon scattering and randomly sampled four-phonon processes, after a fit of force constants to given forces (52 atoms, 250 three-phonon q-points): 22 min on 16 vCPUs (AMD EPYC).", "Together these used 21 vCPU-hours."]}}